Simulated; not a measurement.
{"formula": "TaNb14Au", "space_group": "P4/mmm", "property": "plasma frequency and Fermi velocity", "method": {"name": "r²SCAN", "program": "The DFT code and BoltzTraP2 26.3.1", "known_error": "In our tests on 28 metals, its plasma frequencies missed the measured ones by 13% in the median and were mostly too high, most of all in the magnets Fe and FeSn, at 1.7 and 2.6 times the measured."}, "notes": ["BoltzTraP2 interpolated the bands from 196 irreducible k-points. The sums over the Fermi surface are at 300 K, without spin–orbit coupling. The plasma frequency is Drude's, unscreened. All electrons are taken to have one mean free path λ, which isn't calculated. Correlations that make electrons heavier are left out."], "structure": {"cell": {"a": 6.594, "c": 6.59}, "sites": [["Ta", "1a", 0, 0, 0], ["Nb", "1b", 0, 0, 0.5], ["Nb", "1d", 0.5, 0.5, 0.5], ["Nb", "2e", 0, 0.5, 0.5], ["Nb", "2f", 0, 0.5, 0], ["Nb", "8r", 0.2473, 0.2473, 0.2533], ["Au", "1c", 0.5, 0.5, 0]], "relaxed_in": "r²SCAN", "starting_structure": "a calculated one from the Alexandria database"}, "values": {"plasma_frequency_eV": 6.14, "rms_fermi_velocity_1e5_m_per_s": 5.5, "resistivity_times_mean_free_path_1e-16_ohm_m2": 7.52, "lowest_plasma_frequency_eV": 6.11, "highest_plasma_frequency_eV": 6.2, "resistivity_times_mean_free_path_along_best_axis_1e-16_ohm_m2": 7.41, "resistivity_times_mean_free_path_along_worst_axis_1e-16_ohm_m2": 7.59}, "ground_state": {"method": "r²SCAN", "program": "dft", "energy_above_hull_meV_per_atom": 0, "magnetic_order": "none"}, "notes_on_the_results": {"notes": ["The plasma frequency is 6.11 eV in the ab plane and 6.20 along c, with a root mean square of 6.14. On their own k-mesh, these sums have 0.85 states per eV and atom at the Fermi level.", "The resistivity times λ is 7.59 × 10⁻¹⁶ Ω m² in the ab plane and 7.41 along c, with a harmonic mean of 7.52."]}, "run_times": {"this_property": ["r²SCAN single point with band energies, 5 runs (16 atoms, 150 k-points): from 11 s (bands at 36 k-points) to 33 s (bands at 320 k-points) on 16 vCPUs (AMD EPYC), summing to 1.7 min.", "BoltzTraP2, band interpolation and Boltzmann transport, 3 runs (16 atoms): from 6 s (13 bands, 36 irreducible k-points) to 9 s (14 bands, 196 irreducible k-points) on 4 vCPUs, summing to 21 s.", "Together these used 28 vCPU-minutes."]}}